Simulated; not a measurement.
{"formula": "CsZnNpS3", "space_group": "Cmcm", "property": "magnetic ordering temperature, exchange couplings and magnons", "method": {"name": "r²SCAN+rVV10 fit to collinear orders' energies, with a classical Monte Carlo", "program": "The DFT code and UppASD 6.0.2", "known_error": "Our tests had too few crystals with such spins to give its error."}, "notes": ["These values belong to the calculated collinear order, which may well not be the real one, and another order would have others.", "The couplings are from the energies of collinear orders, with the relaxed crystal held. 12 runs were made, in cells of up to 24 atoms. The k-meshes have 32 to 81 points.", "The Curie–Weiss temperature is much rougher than an ordering temperature, and can have the wrong sign where couplings compete.", "With the same couplings, quantum spins S would have mean-field and Curie–Weiss temperatures (S + 1)/S times as large as these classical ones.", "The remaining notes are on the crystal's structure and ground state.", "A partly filled 5f shell has several states in r²SCAN, and a calculation can end in one that is up to 0.1 eV per atom above the lowest, with another gap and another ranking of the magnetic orders.", "The ground state's moments on neptunium are the spins alone, without the orbital moments that spin–orbit coupling brings. The real moments on neptunium, and their order, may be quite different, or they may vanish.", "r²SCAN puts the filled 5f levels of neptunium too high and the empty ones too low, so the real gap may be much wider than r²SCAN's.", "With spin–orbit coupling a gap in r²SCAN+rVV10 is usually too narrow, so it needn't be nearer the real one than the gap without.", "r²SCAN+rVV10 can choose the wrong magnetic order, or give one to a crystal that really has none."], "caution": "Some of these results are doubtful; see the notes after them.", "values": {"curie_temperature_K": null}, "structure": {"cell": {"a": 4.084, "b": 15.21, "c": 10.805}, "sites": [["Cs", "4c", 0, 0.2616, 0.25], ["Zn", "4c", 0, 0.5417, 0.25], ["Np", "4a", 0, 0, 0], ["S", "4c", 0, 0.9497, 0.25], ["S", "8f", 0, 0.3819, 0.5664]], "relaxed_in": "r²SCAN+rVV10", "starting_structure": "a calculated one from the Open Quantum Materials Database"}, "ground_state": {"method": "r²SCAN+rVV10", "program": "dft", "energy_above_hull_meV_per_atom": 3, "magnetic_order": "ferromagnetic", "kind_of_order_is_decided_in_this_method": false}, "notes_on_the_results": {"notes": ["The fit is too poor for any of the figures below to be given as a value. Such a misfit comes from couplings of more than two spins, from orbitals that are filled differently in different orders, or from longer couplings than could be fitted.", "They are fitted to E = −Σ J e·e over pairs of unit vectors, so a positive J favours parallel spins. There are 4 couplings, out to 7.9 Å, which take in those of longer bonds. Of the couplings, 3 are too small to tell from none, and taken as none. The model lacks a coupling between spins two steps apart along a row of neighbours, at 8.2 Å, which no order in a merely doubled cell can show. The fit misses the energies by 1.6 meV per spin, where those energies span 8.3 meV per spin. The spins are Np 4.0 μB, by the orders' net moments. Spin–orbit coupling is left out, and the functional describes the f moments of Np badly, so what follows may be far from the truth.", "The chief couplings in meV, each with the first atom's number of such neighbours: Np–Np +2.17 (2 at 4.08 Å).", "All of one atom's couplings add up to: Np +4.34 meV.", "In the model this order is stable against every small turn, so no spiral, canting or other order lies lower.", "In a classical Monte Carlo (UppASD) it orders at 0.37 K, against 17 K in mean field. Its couplings of over a twentieth of the strongest join the spins only into chains. The Monte Carlo's figure then rests on what little holds the order together, and on the shape of the sample that was simulated, so it isn't given as a value. Whether and where the real crystal orders would also depend on quantum fluctuations and on the anisotropy, which is left out. The Curie–Weiss temperature is +17 K for these classical spins.", "Magnons, by UppASD's linear spin-wave theory without anisotropy: their band is 4.3 meV wide, and some spins twist almost freely, at least in one direction, so no stiffness is given for the long waves.", "The remaining notes are on the crystal's structure and ground state.", "The magnetic order is undecided, since the lowest states are too close to rank with confidence.", "The gap depends on the order: in r²SCAN+rVV10 and on the same k-points, another state, with opposed spins and no net moment, has a gap that is 0.07 eV wider."]}, "run_times": {"this_property": ["r²SCAN+rVV10 single point, 12 runs (spin-polarised): from 45 s (12 atoms, 81 k-points) to 14 min (24 atoms, 32 k-points) on 16 vCPUs, summing to 47 min.", "UppASD, classical Heisenberg Monte Carlo temperature scan with the model's ground state and spin waves (2 spins and 2 couplings per cell, supercells of some thousands of spins): 32 s on 16 vCPUs (AMD EPYC).", "Together these used 13 vCPU-hours."]}}